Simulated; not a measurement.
{"material": "amorphous SiO₂/largely crystalline HfO₂ with an oxide layer of 75% Nd and 25% Sm", "family": "dipole layers between amorphous silica and largely crystalline hafnia", "design": {"dopant": "Sm", "codopant": "Nd", "share": 75}, "added_cations_1e14_per_cm2": {"Nd": 5.44, "Sm": 1.81}, "method": "Learned potentials made this structure. NEP89 quenched the two films, and PET-MAD relaxed them, and then, with every mass set to 25 u, melted the middle of the stack at 5000 K, held it at 3200 K for 4.5 ps, cooled it to 1400 K in 9 ps and then to 100 K, and relaxed it. r²SCAN in our DFT code at 500 eV (PAW, Γ point, dipole correction) then relaxed it for up to 12 steps, towards 0.12 eV/Å. Atoms tagged 0 stayed where the potentials put them, and those tagged 2 moved as one body. The undoped stacks' and crystalline oxides' values were calculated beforehand in our DFT code, with the same PAW files. A threshold shift is the vacuum step of a blank, which is the same stack with a layer of HfO₂, less this stack's. The learned potential is poor for open 4f shells, so it melted La in place of Nd, and only the DFT relaxation tells the two apart. There Nd is trivalent, with its 4f electrons held in the core, so their levels are left out of the gap. The learned potential is poor for open 4f shells, so it melted Y in place of Sm, and only the DFT relaxation tells the two apart. There Sm is trivalent, with its 4f electrons held in the core, so their levels are left out of the gap.", "check_against_measurements": "This method missed its check: for six elements, differences between mean shifts were 0.32 V off, where 0.25 was allowed and predicting no change gives 0.44. That supports a large change's direction, and not its size. The other quantities are unchecked. No measured shift was compared for Nd. No measured shift was compared for Sm.", "limits": "There is no silicon channel, gate metal or fixed charge, and the layer was put at the interface by hand. The potentials have no explicit long-range electrostatics. PET-MAD's energies favour large dipoles more than r²SCAN's do, so it probably exaggerates differences between layers. The slab's free faces can set its gap. The melt's height is fixed by an assumed volume for each oxide, which the added thickness mostly repeats.", "note": "This is one small glass. Its step scatters from glass to glass by 0.6 to 1.2 V, depending on the layer, so only the mean of many is a prediction. A state's shares are as our DFT code divides it among the atoms, and another division would give other shares.", "caution": "Some of these results are doubtful; see the notes after them.", "zero_of_the_shifts": "The blank only adds HfO₂ to HfO₂, which should shift nothing, yet its vacuum step lies 0.26 ± 0.05 V from that of the stack with no layer, for an unknown cause. So the zero of these shifts is unsure by about that much, and those from the blank were mostly more negative than the measured ones.", "threshold_shift_of_all_cells_V": {"mean": -0.48, "standard_error": 0.07, "cells": 128, "mean_from_the_stack_with_no_layer": -0.215}, "r2SCAN": {"vacuum_step_hafnia_less_silica_eV": -0.493, "slab_gap_eV": 4.296, "highest_filled_state_shares": {"Si": 0.01, "O": 0.95, "Hf": 0.02, "Nd": 0.01, "Sm": 0.0}, "lowest_empty_state_shares": {"Si": 0.19, "O": 0.62, "Hf": 0.03, "Nd": 0.16, "Sm": 0.0}, "threshold_shift_V": -1.599, "largest_force_left_eV_per_angstrom": 0.07, "dopants": {"Nd": {"effective_coordination_number": 5.38, "oxygen_bond_angstrom": 2.381, "share_of_its_oxygens_on_Si": 0.41, "share_of_its_oxygens_on_Hf": 0.7}, "Sm": {"effective_coordination_number": 6.56, "oxygen_bond_angstrom": 2.377, "share_of_its_oxygens_on_Si": 0.21, "share_of_its_oxygens_on_Hf": 0.93}}, "Si_O_Si_bridges": 40, "oxygens_on_one_Si": 16, "O_O_bonds": 0}, "structure_from_the_learned_potentials": {"cell_angstrom": [10.5, 10.5, 30.0], "elements": "Si O Si Si Si O O O O Si O O Si O O O O O Si O O Si O O Si Si O Si O Si O O O O Si O O Si O Si O O O Si Si O Si Si Si O Si O O O Si O O O O O O O O Si O O O O O Si O O O Hf Hf Hf Hf Hf Hf O Hf O Hf O O O O O Hf Hf O O O O Hf O O O Hf O O O O O Hf O O O O Hf Hf Hf Hf O O O O O O O O Hf O Hf O O O Hf O O O O Hf O O O O Hf O Hf O O Hf O O Nd O O Nd Nd Nd O Sm O O O O O Nd O Sm O Nd O", "tags": "11110110001110111110001100100110001001000111100100111100011001000011011112122121111121212221122221111212121121221211221111211221112211222222122211111111111111111111", "positions_angstrom": [[10.061, 6.77, 11.786], [7.252, 0.114, 12.39], [7.598, 5.636, 13.516], [2.688, 7.93, 9.6], [8.864, 7.868, 6.647], [6.69, 3.409, 19.343], [0.315, 3.845, 15.19], [5.533, 2.681, 6.984], [7.373, 4.471, 6.344], [2.384, 2.802, 9.2], [2.082, 7.783, 11.073], [9.186, 3.786, 10.63], [5.146, 4.211, 11.974], [10.433, 10.126, 8.875], [3.38, 9.407, 9.641], [8.369, 0.78, 10.111], [9.593, 7.744, 10.566], [3.242, 1.605, 10.008], [8.201, 7.576, 9.729], [9.747, 3.645, 5.695], [7.304, 3.575, 8.788], [9.928, 2.061, 6.075], [5.806, 2.738, 12.025], [9.195, 5.631, 16.27], [4.35, 5.27, 9.104], [6.373, 3.944, 7.495], [0.411, 7.555, 12.96], [0.784, 9.171, 7.863], [3.167, 4.187, 8.985], [0.978, 0.336, 13.938], [2.177, 1.435, 14.19], [6.188, 0.344, 5.965], [8.029, 0.079, 7.811], [1.421, 7.861, 8.548], [0.285, 3.967, 11.143], [2.064, 2.247, 7.736], [4.922, 0.519, 8.318], [5.653, 2.938, 15.533], [10.311, 8.581, 6.726], [8.949, 4.845, 6.477], [3.718, 6.763, 9.183], [0.453, 5.581, 11.132], [6.213, 5.186, 12.817], [8.473, 4.561, 9.353], [4.192, 0.302, 9.697], [1.906, 10.106, 7.18], [2.13, 1.106, 6.603], [7.128, 10.318, 10.815], [5.07, 1.144, 6.818], [5.334, 5.141, 7.835], [1.842, 8.357, 12.562], [4.276, 2.794, 14.637], [6.65, 1.988, 14.606], [7.838, 5.978, 9.867], [7.746, 10.481, 6.205], [3.649, 1.097, 6.02], [9.071, 6.394, 5.972], [5.123, 4.914, 10.484], [3.59, 4.187, 12.514], [9.815, 1.931, 7.704], [0.899, 1.515, 5.604], [3.088, 8.064, 13.482], [9.45, 4.824, 8.034], [9.256, 0.728, 8.643], [8.181, 7.773, 8.132], [7.981, 8.925, 5.765], [1.467, 9.936, 12.642], [5.472, 0.169, 10.708], [8.751, 1.072, 5.488], [9.264, 4.123, 15.594], [7.241, 8.759, 10.321], [1.04, 3.142, 9.98], [10.437, 8.609, 18.094], [7.059, 9.124, 24.083], [6.982, 6.144, 16.559], [8.809, 6.54, 22.984], [5.306, 1.288, 22.982], [5.279, 2.153, 18.875], [5.307, 6.538, 22.985], [8.924, 3.86, 20.429], [7.028, 10.316, 20.406], [2.74, 4.904, 15.293], [2.352, 3.515, 13.979], [2.207, 8.852, 19.968], [1.806, 10.419, 24.453], [2.026, 0.998, 20.784], [0.062, 5.131, 22.505], [1.796, 6.326, 20.886], [0.058, 9.127, 24.084], [1.807, 6.538, 22.989], [0.054, 10.381, 22.5], [5.35, 9.193, 19.73], [3.635, 0.666, 18.576], [3.556, 10.376, 22.498], [0.058, 3.875, 24.086], [7.059, 2.401, 22.694], [1.805, 2.725, 24.509], [5.281, 1.108, 20.814], [8.892, 7.366, 18.864], [5.281, 5.835, 20.76], [8.816, 6.381, 20.808], [8.809, 7.976, 24.511], [0.196, 1.126, 18.749], [5.307, 10.417, 24.454], [7.192, 5.021, 20.384], [0.059, 7.657, 22.694], [7.411, 5.959, 18.58], [0.361, 3.672, 18.642], [8.806, 10.417, 24.458], [3.375, 5.125, 20.308], [8.809, 1.289, 22.983], [3.558, 9.124, 24.082], [1.78, 7.639, 18.412], [1.807, 7.978, 24.512], [6.952, 0.727, 18.618], [2.179, 2.229, 17.071], [7.06, 10.374, 22.498], [3.557, 7.651, 22.696], [8.343, 8.893, 19.98], [4.368, 10.407, 15.53], [1.131, 9.963, 15.346], [3.646, 10.142, 20.368], [0.057, 2.409, 22.691], [2.688, 0.364, 16.462], [1.794, 3.762, 20.662], [7.059, 7.651, 22.695], [8.805, 5.167, 24.455], [0.142, 4.914, 20.377], [8.66, 1.014, 20.808], [5.399, 7.305, 16.685], [5.308, 2.725, 24.508], [3.554, 5.124, 22.502], [1.841, 2.289, 19.128], [1.286, 6.967, 16.393], [7.055, 5.125, 22.5], [3.557, 2.402, 22.694], [5.306, 5.166, 24.458], [3.556, 3.873, 24.085], [8.809, 2.726, 24.511], [1.805, 1.29, 22.98], [3.779, 3.394, 19.256], [5.308, 7.976, 24.509], [7.058, 3.873, 24.083], [1.807, 5.168, 24.465], [0.658, 3.374, 12.568], [5.684, 9.474, 17.337], [0.113, 6.237, 18.811], [9.971, 0.797, 13.75], [8.362, 2.116, 12.931], [4.943, 0.913, 13.336], [3.476, 7.074, 15.447], [2.942, 8.91, 17.27], [8.842, 2.403, 18.744], [8.725, 6.209, 12.49], [7.389, 6.768, 14.628], [6.09, 4.475, 15.865], [8.369, 4.291, 14.161], [8.671, 3.052, 16.614], [0.035, 10.002, 20.212], [7.996, 8.021, 17.085], [1.278, 4.775, 16.971], [5.393, 2.167, 16.925], [9.94, 8.06, 15.719], [2.866, 5.914, 18.439]]}, "structure_after_r2SCAN": {"cell_angstrom": [10.5, 10.5, 30.0], "elements": "Si O Si Si Si O O O O Si O O Si O O O O O Si O O Si O O Si Si O Si O Si O O O O Si O O Si O Si O O O Si Si O Si Si Si O Si O O O Si O O O O O O O O Si O O O O O Si O O O Hf Hf Hf Hf Hf Hf O Hf O Hf O O O O O Hf Hf O O O O Hf O O O Hf O O O O O Hf O O O O Hf Hf Hf Hf O O O O O O O O Hf O Hf O O O Hf O O O O Hf O O O O Hf O Hf O O Hf O O Nd O O Nd Nd Nd O Sm O O O O O Nd O Sm O Nd O", "tags": "11110110001110111110001100100110001001000111100100111100011001000011011112122121111121212221122221111212121121221211221111211221112211222222122211111111111111111111", "positions_angstrom": [[10.13, 6.811, 11.708], [7.266, 0.142, 12.386], [7.699, 5.663, 13.398], [2.695, 7.934, 9.588], [8.864, 7.868, 6.647], [6.823, 3.394, 19.238], [0.489, 3.86, 14.988], [5.533, 2.681, 6.984], [7.373, 4.471, 6.344], [2.384, 2.802, 9.2], [2.108, 7.782, 11.065], [9.196, 3.806, 10.631], [5.252, 4.221, 11.902], [10.433, 10.126, 8.875], [3.373, 9.416, 9.619], [8.363, 0.797, 10.104], [9.649, 7.787, 10.492], [3.236, 1.606, 10.006], [8.221, 7.587, 9.728], [9.747, 3.645, 5.695], [7.304, 3.575, 8.788], [9.928, 2.061, 6.075], [5.954, 2.768, 11.926], [9.405, 5.674, 16.059], [4.35, 5.27, 9.104], [6.373, 3.944, 7.495], [0.444, 7.581, 12.927], [0.784, 9.171, 7.863], [3.167, 4.187, 8.985], [1.045, 0.395, 13.851], [2.303, 1.436, 14.091], [6.188, 0.344, 5.965], [8.029, 0.079, 7.811], [1.421, 7.861, 8.548], [0.318, 4.001, 11.087], [2.064, 2.247, 7.736], [4.922, 0.519, 8.318], [5.797, 3.01, 15.414], [10.311, 8.581, 6.726], [8.949, 4.845, 6.477], [3.718, 6.763, 9.183], [0.501, 5.613, 11.036], [6.29, 5.227, 12.739], [8.47, 4.57, 9.351], [4.189, 0.304, 9.697], [1.906, 10.106, 7.18], [2.13, 1.106, 6.603], [7.13, 10.325, 10.82], [5.07, 1.144, 6.818], [5.334, 5.141, 7.835], [1.881, 8.386, 12.542], [4.414, 2.842, 14.531], [6.783, 2.042, 14.493], [7.849, 5.992, 9.849], [7.746, 10.481, 6.205], [3.649, 1.097, 6.02], [9.071, 6.394, 5.972], [5.202, 4.933, 10.425], [3.687, 4.162, 12.384], [9.815, 1.931, 7.704], [0.899, 1.515, 5.604], [3.123, 8.103, 13.466], [9.45, 4.824, 8.034], [9.256, 0.728, 8.643], [8.181, 7.773, 8.132], [7.981, 8.925, 5.765], [1.505, 9.961, 12.564], [5.462, 0.162, 10.72], [8.751, 1.072, 5.488], [9.441, 4.168, 15.382], [7.261, 8.765, 10.338], [1.008, 3.146, 9.909], [10.606, 8.614, 18.028], [7.223, 9.091, 23.943], [7.139, 6.206, 16.428], [8.973, 6.506, 22.844], [5.47, 1.255, 22.841], [5.43, 2.142, 18.746], [5.471, 6.504, 22.845], [9.069, 3.852, 20.311], [7.193, 10.281, 20.268], [2.9, 4.979, 15.112], [2.462, 3.543, 13.876], [2.324, 8.884, 19.854], [1.97, 10.386, 24.312], [2.172, 0.987, 20.656], [0.226, 5.098, 22.364], [1.96, 6.318, 20.73], [0.222, 9.093, 23.944], [1.971, 6.505, 22.848], [0.218, 10.347, 22.359], [5.478, 9.15, 19.63], [3.807, 0.638, 18.43], [3.72, 10.342, 22.357], [0.222, 3.841, 23.945], [7.223, 2.368, 22.553], [1.969, 2.691, 24.369], [5.441, 1.077, 20.676], [9.062, 7.361, 18.756], [5.445, 5.831, 20.631], [8.984, 6.364, 20.664], [8.973, 7.942, 24.371], [0.438, 1.057, 18.544], [5.471, 10.383, 24.314], [7.35, 5.011, 20.243], [0.223, 7.624, 22.553], [7.596, 5.938, 18.429], [0.506, 3.622, 18.577], [8.97, 10.384, 24.318], [3.548, 5.118, 20.173], [8.973, 1.256, 22.843], [3.722, 9.091, 23.942], [1.94, 7.643, 18.322], [1.971, 7.945, 24.372], [7.043, 0.652, 18.456], [2.358, 2.273, 16.945], [7.224, 10.341, 22.358], [3.721, 7.617, 22.556], [8.549, 8.89, 19.882], [4.494, 10.48, 15.435], [1.169, 10.011, 15.258], [3.796, 10.133, 20.255], [0.221, 2.375, 22.55], [2.795, 0.397, 16.348], [1.962, 3.758, 20.553], [7.223, 7.618, 22.554], [8.969, 5.133, 24.315], [0.29, 4.893, 20.259], [8.823, 0.981, 20.646], [5.556, 7.344, 16.522], [5.472, 2.691, 24.368], [3.718, 5.09, 22.362], [2.01, 2.286, 19.027], [1.466, 7.036, 16.292], [7.219, 5.092, 22.36], [3.721, 2.368, 22.554], [5.47, 5.132, 24.318], [3.72, 3.84, 23.945], [8.973, 2.692, 24.371], [1.969, 1.257, 22.84], [3.931, 3.381, 19.138], [5.472, 7.942, 24.368], [7.222, 3.839, 23.943], [1.971, 5.134, 24.324], [0.765, 3.405, 12.475], [5.678, 9.474, 17.282], [0.282, 6.21, 18.662], [10.065, 0.915, 13.63], [8.399, 2.153, 12.804], [5.081, 0.976, 13.31], [3.596, 7.105, 15.387], [3.14, 8.91, 17.149], [8.989, 2.367, 18.561], [8.774, 6.243, 12.334], [7.557, 6.81, 14.502], [6.259, 4.543, 15.7], [8.515, 4.307, 13.966], [8.857, 3.106, 16.406], [0.193, 10.02, 20.071], [8.178, 8.033, 16.977], [1.419, 4.778, 16.867], [5.558, 2.267, 16.816], [10.107, 8.087, 15.662], [3.068, 5.947, 18.311]]}, "notes_on_the_results": {"known_limit": "Where our DFT code holds a lanthanide's 4f shell in the core, it uses pslibrary's PAW files with an added f projector. That projector was set by agreement with VASP, so a repeat in VASP isn't wholly independent. "}, "run_times": ["melt and quench of 2 cells with the learned potential PET-MAD, 64 runs (164 atoms): 2,916 to 4,838 s each on 4 vCPUs (AMD EPYC, Intel Xeon).", "r²SCAN relaxation in our DFT code, 128 runs (164 atoms): 154 to 1,115 s each on 16 vCPUs (AMD EPYC, Intel Xeon).", "HSE06 single point in our DFT code, 4 runs (164 atoms): 474 to 1,267 s each on 16 vCPUs (AMD EPYC, Intel Xeon)."]}